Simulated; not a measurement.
{"formula": "BiCoRuO6", "space_group": "P312", "property": "Bader charges", "method": {"name": "r²SCAN+U (U = 2.3 eV on Co), with Bader's analysis of the density", "program": "our DFT code", "known_error": "In our tests on over 100 crystals, our DFT code's and VASP's mean charges of an element differed by 0.01 e in the median, and by about 0.3 e at most, in perchlorates, where our DFT code's match a calculation with all the electrons."}, "notes": ["A Bader charge is not an oxidation state: in a salt it's usually smaller, and in an alloy it also counts how the atoms share the space.", "Our own script averages the atoms' charges, and gives any maximum of the density on a bond between two like atoms of a non-metal or metalloid to those atoms.", "Electrons between the atoms, as in an electride, count as an atom's unless the density has a maximum there.", "The values leave out spin–orbit coupling.", "The remaining notes are on the crystal's structure and ground state.", "The magnetic orders were compared without spin–orbit coupling, which is strong on Ru, and can change which is lowest.", "r²SCAN+U can choose the wrong magnetic order, or give one to a crystal that really has none."], "caution": "The crystal's structure or ground state is in some doubt; see the notes after the results.", "structure": {"cell": {"a": 5.029, "c": 4.772}, "sites": [["Bi", "1a", 0, 0, 0], ["Co", "1d", "1/3", "2/3", 0.5], ["Ru", "1f", "2/3", "1/3", 0.5], ["O", "6l", 0.0054, 0.3737, 0.2796]], "relaxed_in": "r²SCAN+U (U = 2.3 eV on Co)", "starting_structure": "a calculated one from the Alexandria database"}, "values": {"mean_charges_e": {"Bi": 2.22, "Co": 1.56, "Ru": 2.16, "O": -0.99}, "mean_basin_volumes_Å3": {"Bi": 16.2, "Co": 7.0, "Ru": 9.6, "O": 12.0}}, "ground_state": {"method": "r²SCAN+U", "program": "our DFT code", "energy_above_hull_meV_per_atom": 9, "magnetic_order": "ferromagnetic"}, "notes_on_the_results": {"notes": ["The remaining notes are on the crystal's structure and ground state.", "The crystal comes out as a metal with its U, which suits insulators: a U favours moments, and an order of charges or orbitals that would open a gap can be missed."]}, "run_times": {"this_property": ["Our DFT code, r²SCAN+U single point with Bader charges (9 atoms, 1,100 k-points, spin-polarised): 36 s on 16 vCPUs (AMD EPYC)."]}}